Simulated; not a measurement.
{"formula": "Ge7Si9", "space_group": "P1", "property": "electric field gradients and quadrupole couplings", "method": {"name": "r²SCAN", "program": "dft", "known_error": "In our tests on 74 crystals, 83 quadrupole couplings of various elements lay typically 10% from the measured ones, and within 25% four times in five, though small ones can be far off."}, "notes": ["The gradients are for atoms at rest. Vzz is the tensor's principal value of largest size. A coupling is the size of eQVzz/h, for the isotope's tabulated quadrupole moment Q (Stone, IAEA, INDC(NDS)-0833, 2021). A site's number counts its element's sites in the structure's order."], "caution": "Some of these results are doubtful; see the notes after them.", "values": {"sites": {"Ge1": {"Vzz_1e21_V_per_m2": 2.58, "asymmetry": 0.11, "Vzz_axis": "towards a neighbouring Ge", "isotope": "73Ge", "quadrupole_coupling_size_MHz": 12.2, "highest_NQR_line_MHz": 2.04}, "Ge2": {"Vzz_1e21_V_per_m2": 2.38, "asymmetry": 0.08, "Vzz_axis": "towards a neighbouring Ge", "isotope": "73Ge", "quadrupole_coupling_size_MHz": 11.3, "highest_NQR_line_MHz": 1.88}, "Ge3": {"Vzz_1e21_V_per_m2": 0.37, "asymmetry": 0.37, "Vzz_axis": "at 83° to its shortest bond (to Si)", "isotope": "73Ge", "quadrupole_coupling_size_MHz": 1.73, "highest_NQR_line_MHz": 0.285}, "Ge4": {"Vzz_1e21_V_per_m2": -2.07, "asymmetry": 0.16, "Vzz_axis": "towards a neighbouring Si", "isotope": "73Ge", "quadrupole_coupling_size_MHz": 9.81, "highest_NQR_line_MHz": 1.63}, "Ge5": {"Vzz_1e21_V_per_m2": 2.32, "asymmetry": 0.93, "Vzz_axis": "at 84° to its shortest bond (to Si)", "isotope": "73Ge", "quadrupole_coupling_size_MHz": 11.0, "highest_NQR_line_MHz": 1.69}, "Ge6": {"Vzz_1e21_V_per_m2": 2.31, "asymmetry": 0.95, "Vzz_axis": "at 85° to its shortest bond (to Si)", "isotope": "73Ge", "quadrupole_coupling_size_MHz": 10.9, "highest_NQR_line_MHz": 1.68}, "Ge7": {"Vzz_1e21_V_per_m2": -2.11, "asymmetry": 0.33, "Vzz_axis": "towards a neighbouring Si", "isotope": "73Ge", "quadrupole_coupling_size_MHz": 9.98, "highest_NQR_line_MHz": 1.65}, "Ge8": {"Vzz_1e21_V_per_m2": 2.1, "asymmetry": 0.4, "Vzz_axis": "towards a neighbouring Ge", "isotope": "73Ge", "quadrupole_coupling_size_MHz": 9.95, "highest_NQR_line_MHz": 1.64}, "Ge9": {"Vzz_1e21_V_per_m2": -2.18, "asymmetry": 0.96, "Vzz_axis": "at 27° to its shortest bond (to Si)", "isotope": "73Ge", "quadrupole_coupling_size_MHz": 10.3, "highest_NQR_line_MHz": 1.59}, "Ge10": {"Vzz_1e21_V_per_m2": -2.29, "asymmetry": 0.2, "Vzz_axis": "towards a neighbouring Si", "isotope": "73Ge", "quadrupole_coupling_size_MHz": 10.8, "highest_NQR_line_MHz": 1.8}, "Ge11": {"Vzz_1e21_V_per_m2": 1.5, "asymmetry": 0.7, "Vzz_axis": "towards a neighbouring Ge", "isotope": "73Ge", "quadrupole_coupling_size_MHz": 7.12, "highest_NQR_line_MHz": 1.14}, "Ge12": {"Vzz_1e21_V_per_m2": 1.68, "asymmetry": 0.13, "Vzz_axis": "towards a neighbouring Ge", "isotope": "73Ge", "quadrupole_coupling_size_MHz": 7.97, "highest_NQR_line_MHz": 1.33}, "Ge13": {"Vzz_1e21_V_per_m2": -2.27, "asymmetry": 0.29, "Vzz_axis": "towards a neighbouring Si", "isotope": "73Ge", "quadrupole_coupling_size_MHz": 10.7, "highest_NQR_line_MHz": 1.78}, "Ge14": {"Vzz_1e21_V_per_m2": 1.88, "asymmetry": 0.13, "Vzz_axis": "towards a neighbouring Ge", "isotope": "73Ge", "quadrupole_coupling_size_MHz": 8.92, "highest_NQR_line_MHz": 1.48}, "Si1": {"Vzz_1e21_V_per_m2": -0.86, "asymmetry": 0.81}, "Si2": {"Vzz_1e21_V_per_m2": -0.86, "asymmetry": 0.81}, "Si3": {"Vzz_1e21_V_per_m2": -0.71, "asymmetry": 0.97}, "Si4": {"Vzz_1e21_V_per_m2": -0.86, "asymmetry": 0.99}, "Si5": {"Vzz_1e21_V_per_m2": -0.88, "asymmetry": 0.99}, "Si6": {"Vzz_1e21_V_per_m2": -0.81, "asymmetry": 0.38}, "Si7": {"Vzz_1e21_V_per_m2": 0.74, "asymmetry": 0.74}, "Si8": {"Vzz_1e21_V_per_m2": 0.82, "asymmetry": 0.45}, "Si9": {"Vzz_1e21_V_per_m2": 0.68, "asymmetry": 0.6}, "Si10": {"Vzz_1e21_V_per_m2": 1.02, "asymmetry": 0.12}, "Si11": {"Vzz_1e21_V_per_m2": -0.175, "asymmetry": 0.48}, "Si12": {"Vzz_1e21_V_per_m2": 0.89, "asymmetry": 0.98}, "Si13": {"Vzz_1e21_V_per_m2": -0.63, "asymmetry": 0.78}, "Si14": {"Vzz_1e21_V_per_m2": -0.74, "asymmetry": 0.9}, "Si15": {"Vzz_1e21_V_per_m2": -0.75, "asymmetry": 0.97}, "Si16": {"Vzz_1e21_V_per_m2": -0.84, "asymmetry": 0.23}, "Si17": {"Vzz_1e21_V_per_m2": 0.132, "asymmetry": 0.15}, "Si18": {"Vzz_1e21_V_per_m2": -0.098, "asymmetry": 0.91}}}, "structure": {"cell": {"a": 5.534, "b": 7.828, "c": 15.657, "alpha": 90, "beta": 90.01, "gamma": 90}, "sites": [["Ge", "1a", 0, 0, 0], ["Ge", "1a", 0.0008, 0.4954, 0], ["Ge", "1a", 0.0038, 0.9988, 0.4995], ["Ge", "1a", 0.0081, 0.4955, 0.7524], ["Ge", "1a", 0.2552, 0.0024, 0.1283], ["Ge", "1a", 0.2546, 0.493, 0.1284], ["Ge", "1a", 0.2577, 0.4944, 0.6245], ["Ge", "1a", 0.5009, 0.7491, 0.8777], ["Ge", "1a", 0.506, 0.7523, 0.6238], ["Ge", "1a", 0.5087, 0.7475, 0.1265], ["Ge", "1a", 0.7495, 0.2432, 0.7512], ["Ge", "1a", 0.7615, 0.7475, 0.2543], ["Ge", "1a", 0.7608, 0.7522, 0.7512], ["Ge", "1a", 0.9979, 0.4968, 0.4981], ["Si", "1a", 0.0063, 0.0016, 0.2539], ["Si", "1a", 0.0068, 0.4938, 0.2538], ["Si", "1a", 0.0131, 1.0001, 0.7509], ["Si", "1a", 0.2525, 0.0011, 0.6259], ["Si", "1a", 0.2526, 0.0014, 0.8754], ["Si", "1a", 0.2579, 0.4942, 0.8767], ["Si", "1a", 0.2584, 0.4962, 0.375], ["Si", "1a", 0.259, 0.9993, 0.375], ["Si", "1a", 0.4992, 0.748, 0.3766], ["Si", "1a", 0.5001, 0.2464, 0.8777], ["Si", "1a", 0.5043, 0.2475, 0.3753], ["Si", "1a", 0.505, 0.2435, 0.6236], ["Si", "1a", 0.5134, 0.2479, 0.1279], ["Si", "1a", 0.7453, 0.2475, 0.0013], ["Si", "1a", 0.7474, 0.2462, 0.4994], ["Si", "1a", 0.751, 0.7492, 0.498], ["Si", "1a", 0.7573, 0.2479, 0.2528], ["Si", "1a", 0.7553, 0.7478, 0.0013]], "relaxed_in": "r²SCAN", "starting_structure": "a calculated one from the Open Quantum Materials Database"}, "ground_state": {"method": "r²SCAN", "program": "dft", "energy_above_hull_meV_per_atom": 8, "magnetic_order": "none"}, "notes_on_the_results": {"notes": ["By Löwdin's projections, Ge1's p orbital along the axis of Vzz holds 0.92 electrons, and the two across it 0.94 each on average; Ge2's p orbital along the axis of Vzz holds 0.92 electrons, and the two across it 0.94 each on average; Ge5's p orbital along the axis of Vzz holds 0.90 electrons, and the two across it 0.92 each on average. These counts move charge from anions to cations, so they compare only between sites with like neighbours, and to about 0.03 electron. In our tests an imbalance of under 0.2 electron followed the gradient poorly.", "Where the asymmetry is near 1, Vzz's sign and axis say little.", "The remaining notes are on the crystal's structure and ground state.", "At its size, the gap in r²SCAN is typically 20 to 40% too narrow, by our tests, and can be under half the real one."]}, "run_times": {"this_property": ["r²SCAN single point with electric field gradients (32 atoms, 60 k-points): 34 s on 16 vCPUs (AMD EPYC).", "r²SCAN single point (32 atoms, 60 k-points): 55 s on 16 vCPUs (AMD EPYC).", "Together these used 24 vCPU-minutes."]}}